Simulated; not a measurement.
{"formula": "ScMg2Rh3", "space_group": "P-3m1", "property": "electric field gradients and quadrupole couplings", "method": {"name": "r²SCAN", "program": "dft", "known_error": "In our tests on 74 crystals, 83 quadrupole couplings of various elements lay typically 10% from the measured ones, and within 25% four times in five, though small ones can be far off."}, "notes": ["The gradients are for atoms at rest. Vzz is the tensor's principal value of largest size. A coupling is the size of eQVzz/h, for the isotope's tabulated quadrupole moment Q (Stone, IAEA, INDC(NDS)-0833, 2021). A site's number counts its element's sites in the structure's order."], "caution": "Some of these results are doubtful; see the notes after them.", "structure": {"cell": {"a": 4.43, "c": 5.396}, "sites": [["Sc", "1a", 0, 0, 0], ["Mg", "2d", "1/3", "2/3", 0.3386], ["Rh", "1b", 0, 0, 0.5], ["Rh", "2d", "1/3", "2/3", 0.8324]], "relaxed_in": "r²SCAN", "starting_structure": "a calculated one from the Alexandria database"}, "values": {"sites": {"Sc": {"Vzz_1e21_V_per_m2": 0.64, "asymmetry": 0.0, "Vzz_axis": "along c (towards a neighbouring Rh)", "isotope": "45Sc", "quadrupole_coupling_size_MHz": 3.38, "highest_NQR_line_MHz": 0.724}, "Mg": {"Vzz_1e21_V_per_m2": -0.11, "asymmetry": 0.0, "isotope": "25Mg", "quadrupole_coupling_size_MHz": 0.551, "highest_NQR_line_MHz": 0.165}, "Rh1": {"Vzz_1e21_V_per_m2": 6.29, "asymmetry": 0.0}, "Rh2": {"Vzz_1e21_V_per_m2": -2.17, "asymmetry": 0.0}}}, "ground_state": {"method": "r²SCAN", "program": "dft", "energy_above_hull_meV_per_atom": 0, "magnetic_order": "none"}, "notes_on_the_results": {"notes": ["At Mg, Rh1 and Rh2, a coarser mesh of k-points may change the gradient by up to a quarter, or by 0.04 × 10²¹ V/m² where it is small."]}, "run_times": {"this_property": ["r²SCAN single point with electric field gradients (6 atoms, 4,500 k-points): 10 s on 16 vCPUs (AMD EPYC).", "r²SCAN single point with electric field gradients (6 atoms, 2,304 k-points): 20 s on 4 vCPUs (AMD EPYC).", "Together these used 4.0 vCPU-minutes."]}}